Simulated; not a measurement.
{"formula": "CrV3Sb2(PO4)6", "space_group": "P1", "property": "band gap", "method": {"name": "HSE06, without phonons or spin–orbit coupling, but for the values that name the coupling", "program": "dft", "known_error": "In our tests on 44 magnetic insulators of 3d metals, HSE06 missed the measured gap, mostly an edge of absorption, by 0.7 eV on average, and was usually too wide."}, "notes": ["The least direct gap is taken within one spin.", "Excitations within a partly filled d shell can absorb light far below this gap.", "That is with the moments along c, and is only an estimate, since a magnet's band edges may be other states in the two methods.", "Coordinates of k are in the reciprocal axes of the conventional cell.", "The remaining notes are on the crystal's structure and ground state.", "r²SCAN+U can choose the wrong magnetic order, or give one to a crystal that really has none.", "With a U, an order of the d orbitals can distort a crystal far more than it really does."], "caution": "The crystal's structure or ground state is in some doubt; see the notes after the results.", "structure": {"cell": {"a": 8.549, "b": 8.563, "c": 8.835, "alpha": 61.43, "beta": 89.93, "gamma": 60.08}, "sites": [["Cr", "1a", 0, 0, 0], ["V", "1a", 0.2933, 0.4115, 0.8842], ["V", "1a", 0.5025, 0.9981, 0.4993], ["V", "1a", 0.7955, 0.4113, 0.3851], ["Sb", "1a", 0.1326, 0.7327, 0.4047], ["Sb", "1a", 0.6333, 0.7327, 0.9071], ["P", "1a", 0.1127, 0.4894, 0.2011], ["P", "1a", 0.188, 0.913, 0.7019], ["P", "1a", 0.3987, 0.9113, 0.1996], ["P", "1a", 0.6154, 0.1976, 0.7032], ["P", "1a", 0.6896, 0.199, 0.2015], ["P", "1a", 0.9002, 0.4839, 0.7054], ["O", "1a", 0.0388, 0.1194, 0.5292], ["O", "1a", 0.0689, 0.5017, 0.7101], ["O", "1a", 0.0948, 0.6874, 0.1962], ["O", "1a", 0.1404, 0.511, 0.0248], ["O", "1a", 0.1673, 0.9047, 0.8761], ["O", "1a", 0.2127, 0.7222, 0.7055], ["O", "1a", 0.2159, 0.9023, 0.1987], ["O", "1a", 0.2767, 0.2942, 0.3706], ["O", "1a", 0.3515, 0.1132, 0.0276], ["O", "1a", 0.3866, 0.8883, 0.6998], ["O", "1a", 0.4301, 0.3596, 0.7103], ["O", "1a", 0.4384, 0.8987, 0.3744], ["O", "1a", 0.5334, 0.3225, 0.0298], ["O", "1a", 0.5568, 0.714, 0.2065], ["O", "1a", 0.5853, 0.0294, 0.6996], ["O", "1a", 0.6477, 0.3157, 0.5282], ["O", "1a", 0.6676, 0.0591, 0.377], ["O", "1a", 0.7262, 0.3523, 0.2088], ["O", "1a", 0.73, 0.6827, 0.7055], ["O", "1a", 0.7813, 0.053, 0.875], ["O", "1a", 0.841, 0.5121, 0.5284], ["O", "1a", 0.881, 0.0222, 0.1969], ["O", "1a", 0.9223, 0.518, 0.209], ["O", "1a", 0.9282, 0.2896, 0.8758]], "relaxed_in": "r²SCAN+U (U = 1 eV on Cr and 1 eV on V)", "starting_structure": "a calculated one from the Materials Project"}, "values": {"band_gap_eV": 3.03, "gap_type": "indirect", "valence_top_at": "zone-boundary point k = (0.5, 0.5, 0.5)", "conduction_bottom_at": "Γ", "least_direct_gap_eV": 3.06, "least_direct_gap_at": "zone-boundary point k = (0.5, 0, 0)", "band_gap_with_spin_orbit_eV": 3.02, "sizes_of_the_largest_moments_within_atomic_spheres_μB": {"Cr": 2.38, "V": 1.55}}, "ground_state": {"method": "r²SCAN+U", "program": "dft", "energy_above_hull_meV_per_atom": 54, "band_gap_eV": 1.43, "band_gap_with_spin_orbit_eV": 1.42, "magnetic_order": "ferrimagnetic", "kind_of_order_is_decided_in_this_method": false}, "notes_on_the_results": {"notes": ["Both edges belong to the minority spin.", "The gap with spin–orbit coupling is HSE06's, less the 0.01 eV that the coupling takes from the gap in r²SCAN+U on this structure.", "The remaining notes are on the crystal's structure and ground state.", "The crystal's relaxation began in space group R3 with 36 atoms in the primitive cell, and didn't keep that symmetry.", "The magnetic order is undecided, since the lowest states are too close to rank with confidence."]}, "run_times": {"this_property": ["HSE06 single point with band energies (36 atoms, 3×3×3 k-mesh, bands at 7 k-points, spin-polarised): 2.9 min on 32 vCPUs (AMD EPYC)."]}}